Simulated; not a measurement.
{"formula": "Sr6SbP2Cl3", "space_group": "C2/m", "property": "electric field gradients and quadrupole couplings", "method": {"name": "r²SCAN+rVV10", "program": "dft", "known_error": "In our tests on 74 crystals, 83 quadrupole couplings of various elements lay typically 10% from the measured ones, and within 25% four times in five, though small ones can be far off."}, "notes": ["The gradients are for atoms at rest. Vzz is the tensor's principal value of largest size. A coupling is the size of eQVzz/h, for the isotope's tabulated quadrupole moment Q (Stone, IAEA, INDC(NDS)-0833, 2021). A site's number counts its element's sites in the structure's order.", "Spin–orbit coupling is left out, which can move the gradients at and beside Sb. In our tests it moved some heavy elements' by next to nothing, and Bi's in Bi₂Se₃ by over half.", "The remaining notes are on the crystal's structure and ground state.", "Without spin–orbit coupling, a narrow gap in r²SCAN+rVV10 of a compound of Sb, Te, Hg or Tl can be too wide as well as too narrow."], "structure": {"cell": {"a": 19.265, "b": 4.506, "c": 8.75, "beta": 100.11}, "sites": [["Sr", "4i", 0.1668, 0, 0.1121], ["Sr", "4i", 0.1752, 0, 0.5736], ["Sr", "4i", 0.4899, 0, 0.7446], ["Sb", "2a", 0, 0, 0], ["P", "4i", 0.3327, 0, 0.6569], ["Cl", "2c", 0, 0, 0.5], ["Cl", "4i", 0.3286, 0, 0.1612]], "relaxed_in": "r²SCAN+rVV10", "starting_structure": "a calculated one from the Alexandria database"}, "values": {"sites": {"Sr1": {"Vzz_1e21_V_per_m2": 3.92, "asymmetry": 0.26, "isotope": "87Sr", "quadrupole_coupling_size_MHz": 28.9, "highest_NQR_line_MHz": 4.79}, "Sr2": {"Vzz_1e21_V_per_m2": 4.51, "asymmetry": 0.2, "isotope": "87Sr", "quadrupole_coupling_size_MHz": 33.2, "highest_NQR_line_MHz": 5.52}, "Sr3": {"Vzz_1e21_V_per_m2": 4.65, "asymmetry": 0.05, "isotope": "87Sr", "quadrupole_coupling_size_MHz": 34.3, "highest_NQR_line_MHz": 5.71}, "Sb": {"Vzz_1e21_V_per_m2": 8.56, "asymmetry": 0.44, "isotope": "121Sb", "quadrupole_coupling_size_MHz": 112, "highest_NQR_line_MHz": 32.5}, "P": {"Vzz_1e21_V_per_m2": 1.93, "asymmetry": 0.23}, "Cl1": {"Vzz_1e21_V_per_m2": -2.69, "asymmetry": 0.38, "Vzz_axis": "at 50° to its shortest bond (to Sr)", "isotope": "35Cl", "quadrupole_coupling_size_MHz": 5.31, "highest_NQR_line_MHz": 2.72}, "Cl2": {"Vzz_1e21_V_per_m2": -2.59, "asymmetry": 0.09, "Vzz_axis": "at 45° to its shortest bond (to Sr)", "isotope": "35Cl", "quadrupole_coupling_size_MHz": 5.11, "highest_NQR_line_MHz": 2.56}}}, "ground_state": {"method": "r²SCAN+rVV10", "program": "dft", "energy_above_hull_meV_per_atom": 57, "magnetic_order": "none"}, "notes_on_the_results": {"notes": ["By Löwdin's projections, Cl1's p orbital along the axis of Vzz holds 1.83 electrons, and the two across it 1.81 each on average; Cl2's p orbital along the axis of Vzz holds 1.83 electrons, and the two across it 1.82 each on average. These counts move charge from anions to cations, so they compare only between sites with like neighbours, and to about 0.03 electron. In our tests an imbalance of under 0.2 electron followed the gradient poorly."]}, "run_times": {"this_property": ["r²SCAN+rVV10 single point with electric field gradients (12 atoms, 120 k-points): 17 s on 16 vCPUs (Intel Xeon).", "r²SCAN+rVV10 single point (12 atoms, 120 k-points): 18 s on 16 vCPUs (Intel Xeon).", "Together these used 9.3 vCPU-minutes."]}}